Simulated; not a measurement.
{"formula": "Co9Si4B2", "space_group": "I-42m", "property": "a calculation that gave no result", "of": {"calculation": "magnetocrystalline anisotropy", "settings": {"functional": "r2SCAN", "self-consistent": false}}, "method": {"name": "magnetocrystalline anisotropy, for the crystal as relaxed in r²SCAN", "program": "dft"}, "notes": ["The remaining notes are on the crystal's structure and ground state.", "r²SCAN can give a metal moments that are too large, or that the real one lacks, and can choose the wrong order."], "structure": {"cell": {"a": 8.479, "c": 4.151}, "sites": [["Co", "2a", 0, 0, 0], ["Co", "16j", 0.0774, 0.2947, 0.2437], ["Si", "8i", 0.1553, 0.1553, 0.7068], ["B", "4c", 0, 0.5, 0]], "relaxed_in": "r²SCAN", "starting_structure": "a calculated one, made by putting other elements into a structure from the Materials Project or the Crystallography Open Database and relaxing it with the learned potential PET-OMat"}, "ground_state": {"method": "r²SCAN", "program": "dft", "energy_above_hull_meV_per_atom": 0, "magnetic_order": "ferromagnetic"}, "notes_on_the_results": {"notes": ["The anisotropy is not settled, since the spins' response to spin–orbit coupling comes out unstable. An unstable response may be the method's fault, or the calculated collinear order may be no minimum."]}, "run_times": {"this_calculation": ["r²SCAN single point with force-theorem magnetic anisotropy, stopped by an error, 3 runs (15 atoms, 360 k-points, spin-polarised): 71 s to 2.1 min each on 16 vCPUs (AMD EPYC), summing to 4.7 min."]}}